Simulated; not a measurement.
{"formula": "CaMg14CoO16", "space_group": "Pmmm", "property": "magnetic ordering temperature, exchange couplings and magnons", "method": {"name": "r²SCAN linear response, with a classical Monte Carlo", "program": "The DFT code and UppASD 6.0.2", "known_error": "On insulators it came within a fifth of the measured ordering temperature for 10 of 16 in our first test, but within a quarter for only 3 of 11 in a second, where it gave 0.5 to 5 times the measured one."}, "notes": ["The spins are turned slightly, with all the electrons free to relax, and the energy is mapped on E = −Σ J e·e over pairs of unit vectors, so a positive J favours parallel spins.", "The magnons are from linear spin-wave theory without anisotropy.", "The response is on a k-mesh of 36 points, with 652 empty bands and a smearing of 0.05 eV.", "The response leaves out the U with which the crystal was relaxed.", "The Curie–Weiss temperature is much rougher than an ordering temperature, and can have the wrong sign where couplings compete.", "A coupling's neighbours are the number of such pairs that an atom of its first site has, on average.", "With the same couplings, quantum spins S would have mean-field and Curie–Weiss temperatures (S + 1)/S times as large as these classical ones.", "The remaining notes are on the crystal's structure and ground state.", "In our tests on oxides, the gap in r²SCAN with a U missed measured ones by 0.5 eV on average, and was about as often too wide as too narrow.", "r²SCAN+U can choose the wrong magnetic order, or give one to a crystal that really has none."], "caution": "Some of these results are doubtful; see the notes after them.", "structure": {"cell": {"a": 4.274, "b": 8.489, "c": 8.508}, "sites": [["Ca", "1a", 0, 0, 0], ["Mg", "1c", 0, 0, 0.5], ["Mg", "1g", 0, 0.5, 0.5], ["Mg", "2o", 0.5, 0.256, 0], ["Mg", "2p", 0.5, 0.251, 0.5], ["Mg", "2s", 0.5, 0, 0.2558], ["Mg", "2t", 0.5, 0.5, 0.2503], ["Mg", "4u", 0, 0.2537, 0.2537], ["Co", "1e", 0, 0.5, 0], ["O", "1b", 0.5, 0, 0], ["O", "1d", 0.5, 0, 0.5], ["O", "1f", 0.5, 0.5, 0], ["O", "1h", 0.5, 0.5, 0.5], ["O", "2m", 0, 0.2619, 0], ["O", "2n", 0, 0.252, 0.5], ["O", "2q", 0, 0, 0.2637], ["O", "2r", 0, 0.5, 0.2567], ["O", "4v", 0.5, 0.2503, 0.2495]], "relaxed_in": "r²SCAN+U (U = 2.3 eV on Co)", "starting_structure": "a calculated one from the Materials Project"}, "values": {"neel_temperature_K": null, "mean_field_temperature_K": 190, "curie_weiss_temperature_K": -178, "model_keeps_the_order": true, "magnon_bandwidth_meV": 34, "fastest_magnon_speed_km_per_s": 22, "slowest_magnon_speed_km_per_s": 1.4, "mean_spins_with_what_they_induce_μB": {"Co": 2.94}, "chief_couplings": [{"pair": "Co–Co", "distance_Å": 4.27, "neighbours": 2, "spins": "opposed", "J_meV": -23.6}, {"pair": "Co–Co", "distance_Å": 8.49, "neighbours": 2, "spins": "opposed", "J_meV": -0.25}, {"pair": "Co–Co", "distance_Å": 8.51, "neighbours": 2, "spins": "parallel", "J_meV": 0.03}, {"pair": "Co–Co", "distance_Å": 8.55, "neighbours": 2, "spins": "parallel", "J_meV": 0.8}]}, "ground_state": {"method": "r²SCAN+U", "program": "dft", "energy_above_hull_meV_per_atom": 37, "magnetic_order": "antiferromagnetic"}, "notes_on_the_results": {"notes": ["In this calculation it is an insulator.", "All of one atom's couplings add up to: Co +49.1 meV. In such a sum each counts as positive where it favours this order. The model fades them out between 7 and 14 Å, and each sum is of the faded ones, though the chief couplings are given whole. In the model, parallel spins lie 48 meV per spin above this order, with the structure held.", "In the model this order is stable against every small turn, so no spiral, canting or other order lies lower.", "In a classical Monte Carlo (UppASD) it orders at 24 K, against 190 K in mean field. Its couplings of over a twentieth of the strongest join the spins only into chains. The Monte Carlo's figure then rests on what little holds the order together, and on the shape of the sample that was simulated, so it isn't given as a value. Whether and where the real crystal orders would also depend on quantum fluctuations and on the anisotropy, which is left out."]}, "run_times": {"this_property": ["r²SCAN single point (64 atoms, 36 k-points, spin-polarised, light settings): 87 s on 16 vCPUs (AMD EPYC).", "r²SCAN single point with exchange couplings (64 atoms, 36 k-points, spin-polarised): 24 min on 32 vCPUs (AMD EPYC).", "UppASD, classical Heisenberg Monte Carlo temperature scan with the model's ground state and spin waves (2 spins and 38 couplings per cell, supercells of some thousands of spins): 20 s on 16 vCPUs (Intel Xeon).", "Together these used 13 vCPU-hours."]}}